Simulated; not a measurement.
{"formula": "AgVP2Se6", "space_group": "P1", "property": "surface energy and band edges", "of": {"face": "(0 0 1)", "terminations": ["Se, with 2 Se at 0.10 Å beneath it as cut", "3 Se, with P at 0.60 Å beneath it as cut"]}, "method": {"name": "r²SCAN+rVV10 on a slab, with HSE06 for the band edges that are marked so", "program": "dft", "known_error": "Magnets with a gap are untested, and on ten faces of other crystals ionisation energies were on average 0.8 eV too low in r²SCAN and 0.4 eV off in HSE06, and up to 1.7 and 1.1 too low."}, "notes": ["The slab was started in the crystal's magnetic order, and no other was tried at the face.", "Layers, chains or molecules can stay where the learned potential left them, with forces under the limit, so the outer atoms' moves are unsure.", "The moments are sizes, for each element's outermost atoms, however deep those lie. Each is within a sphere whose radius is about 0.4 of its atom's shortest bond, so a change in that bond at the face changes the value by that alone.", "The cut breaks no bond between nearest neighbours.", "The slab's two sides differ, so its energy and stress are their means, and any pair of numbers is in the order of the terminations.", "The slab's atoms weren't shaken in DFT, so any distortion that orders the orbitals at the face may have been missed. In our tests with a U on six faces whose ions have a choice of orbitals, shaking lowered two surface energies, by 12 and 23%.", "The slab is bare and stoichiometric. A learned potential (PET-OMat) chose its cut and starting positions, from which r²SCAN+rVV10 relaxed it, with its middle held. A reconstruction may have been missed.", "The remaining notes are on the crystal's structure and ground state.", "Without a U, the gap in r²SCAN+rVV10 of a compound with moments on an open d shell can be several times too narrow.", "r²SCAN+rVV10 can choose the wrong magnetic order, or give one to a crystal that really has none."], "caution": "The crystal's structure or ground state is in some doubt; see the notes after the results.", "values": {"mean_surface_energy_J_per_m2": 0.15, "cleavage_energy_meV_per_A2": 18.2, "ionisation_energy_eV": [5.53, 5.48], "electron_affinity_eV": [5.03, 4.97], "ionisation_energy_hse06_eV": [5.98, 5.93], "electron_affinity_hse06_eV": [4.45, 4.4], "mean_tensile_surface_stress_averaged_over_directions_N_per_m": 0.0, "outer_atoms_move_out_from_slab_middle_A": [{"Se": -0.01}, {"Se": 0.0}], "moment_within_spheres_of_topmost_atoms_μB": [{"V": 1.84}, {"V": 1.84}], "their_moment_within_spheres_in_the_crystal_μB": [{"V": 1.84}, {"V": 1.84}]}, "structure": {"cell": {"a": 6.313, "b": 6.318, "c": 7.022, "alpha": 81.91, "beta": 73.29, "gamma": 60.95}, "sites": [["Ag", "1a", 0, 0, 0], ["V", "1a", 0.6994, 0.7005, 0.9998], ["P", "1a", 0.3044, 0.3454, 0.1645], ["P", "1a", 0.3992, 0.3553, 0.8364], ["Se", "1a", 0.08, 0.3854, 0.7493], ["Se", "1a", 0.3068, 0.9992, 0.2553], ["Se", "1a", 0.4654, 0.6709, 0.7554], ["Se", "1a", 0.5928, 0.3883, 0.2455], ["Se", "1a", 0.7404, 0.0046, 0.7371], ["Se", "1a", 0.9214, 0.657, 0.2596]], "relaxed_in": "r²SCAN+rVV10", "starting_structure": "a measured one from the Crystallography Open Database", "slab": {"atoms": 120, "thickness_A": 20.2, "surface_cell": {"a": 6.32, "b": 22.08, "gamma": 89.0}}}, "ground_state": {"method": "r²SCAN+rVV10", "program": "dft", "energy_above_hull_meV_per_atom": 0, "magnetic_order": "ferromagnetic", "kind_of_order_is_decided_in_this_method": false}, "notes_on_the_results": {"notes": ["The remaining notes are on the crystal's structure and ground state.", "The crystal's relaxation began in space group C2 with 10 atoms in the primitive cell, and didn't keep that symmetry.", "The magnetic order is undecided, since an order that lay near or below parallel spins in rougher runs has no final run on this structure."]}, "run_times": {"this_property": ["The learned potential PET-OMat, first guess at the structure, which DFT may not use (40 atoms): 15 s on 4 vCPUs (AMD EPYC).", "The learned potential PET-OMat, screening and relaxations of candidate slabs, 2 runs: 2.6 min (at most 96 atoms, 5 faces) and 4.4 min (at most 144 atoms, 7 faces) on 16 vCPUs (AMD EPYC).", "r²SCAN+rVV10 single point, 5 runs (spin-polarised): from 71 s (80 atoms, 3 k-points, cell with vacuum) to 9.7 min (120 atoms, 10 k-points, cell with vacuum) on 16 vCPUs (Intel Xeon), summing to 25 min.", "r²SCAN+rVV10 relaxation in a fixed cell, 2 runs (4 k-points, spin-polarised, cell with vacuum): 3.8 min (80 atoms, 4 steps) and 5.5 min (120 atoms, 2 steps) on 16 vCPUs (Intel Xeon).", "r²SCAN+rVV10 single point with band energies, 2 runs (spin-polarised): 26 s (10 atoms, 100 k-points, bands at 1 k-point) and 18 min (120 atoms, 10 k-points, bands at 11 k-points, cell with vacuum) on 16 vCPUs (Intel Xeon).", "r²SCAN+rVV10 single point with band energies (10 atoms, 40 k-points, bands at 1 k-point, spin-polarised): 39 s on 4 vCPUs (Intel Xeon).", "HSE06 single point with band energies (10 atoms, 40 k-points, bands at 10 k-points, spin-polarised): 2.1 min on 16 vCPUs (Intel Xeon).", "HSE06 single point (80 atoms, 3 k-points, spin-polarised, cell with vacuum): 8.0 min on 16 vCPUs (AMD EPYC).", "Together these used 19 vCPU-hours."]}}